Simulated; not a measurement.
{"step": "AlCpCl* → Al(Cp)* + Cl*", "abbreviations": {"Cp": "cyclopentadienyl, C5H5"}, "face": "D0₂₃-ZrAl₃(110)", "about": "Part of a network of reactions for the thermal atomic layer deposition of ZrAl3 on itself. The slab was cut from the crystal at rev-vdW-DF2's lattice (a = 4.007, c = 17.296 Å), and is 8.6 Å thick, with its lowest 57% of atoms held and Al outermost. In rev-vdW-DF2 it had the lowest surface energy of 26 endings of 5 low-index faces that aren't polar, each in its smallest cell, at chemical potentials midway between those of the film's equilibria with its two neighbouring solids. In rev-vdW-DF2's tests of this slab with Cl, CO and an adatom, a finer k-mesh than the energies' moved an energy of adsorption by up to 0.03 eV (1.9%), a wider cell (where the site was the same) by 0.01 eV (0.7%), and more held layers by 0.05 eV (3.6%), where the percentages are of those energies' mean size. The film is taken to be this form of the crystal, though it may grow in another, or be amorphous.", "method": "Plane-wave PAW DFT in our DFT code. rev-vdW-DF2 made the structures and vibrations, from starts that learned potentials proposed, and r²SCAN+rVV10, optB88-vdW and RPBE are single points on those structures. optB88-vdW is close kin to rev-vdW-DF2, so their agreement shows little, and RPBE has no dispersion, so it binds large fragments too weakly. A star marks what is adsorbed. Each fragment is alone in its cell on a clean face, where a film that grows is crowded and rough. Energies are electronic, with no zero-point energy unless they say so. The slab is Al66Zr18, with its lowest 48 atoms held, in a cell of 1.47 nm² by 25 Å, with a dipole correction. Its k-mesh is 2×2 shifted for structures and 3×3 shifted for energies, which are extrapolated from a Gaussian smearing of 0.2 eV. Each energy had a search for lower electronic states. rev-vdW-DF2's also tested for a magnet, and the other methods have spin only where it found one. Wavenumbers are with the slab held still, so by the reduced mass the stretch of a bond to one of its atoms is too low, by up to about half where that atom is much the lighter. Reactants and products are each at their lowest found, and apart, from runs that aren't among those timed here. Atoms count as bonded within 1.22 times the sum of their covalent radii plus 0.1 Å, and hollows of different stacking aren't told apart.", "search": "The learned potential PET-MAD began 18 scans and 40 guesses with the bonds half made, and refined the lowest, which it also tried at 24 other places. Another learned potential climbed from 32 copies of the lowest tops. DFT tried 4 of the lowest paths, and a lower one may exist. Moves between sites and conformers are taken to be faster than the step. One calculator jumped between all these structures, which is the likely cause of any warning on its trajectory's energy.", "known_errors": ["Against 15 barriers of small molecules on Ru, Rh, Ir and NiAl, derived from measurements (three are those of functionals that match molecular beams, one of them RPBE), the mean absolute error was 0.41 eV (46% of the mean size) in rev-vdW-DF2, 0.50 (55%) in r²SCAN+rVV10, 0.35 (39%) in optB88-vdW and 0.16 (18%) in RPBE. On average rev-vdW-DF2 put the 7 from the gas 0.56 eV (77%) too low, the 5 splittings on the surface 0.29 eV (31%) too low and the 3 recombinations 0.28 eV (22%) too high. In rev-vdW-DF2, 29 differences between them of over 0.2 eV (0.87 on average) were 58% off, and 86% had the right sign. So rev-vdW-DF2 missed our pass mark (0.2 eV and 25%, with differences under 50% off and 85% right in sign). RPBE met it. Trends between faces are barely tested. No measured case had a halogen, a precursor or a large ligand, or was on Mo or a silicide.", "In all 26 whole reactions that were checked against tabulated enthalpies (of metal halides, carbonyls and RuO₄), all four methods put the way from the gaseous precursor to the film too far uphill, by a mean 1.6 to 1.9 eV a molecule (47% to 57% of the mean size). Their spread doesn't show this error, and how it's shared among the steps is unknown.", "A random 162 steps were searched again on PET-MAD alone, about three times as hard and from another seed. In rev-vdW-DF2 its top was over 0.1 eV lower (about 14% of a typical barrier) in 24, and that much higher in 11. Only 10 of the lower ones were converged saddles that lead to the products, and those were at most 0.5 eV lower.", "As a test of the program alone, VASP made r²SCAN+rVV10 single points on the same structures for 1099 steps of smaller fragments without spin. Its barriers differed from our DFT code's by a mean 0.004 eV (0.6% of their mean size), and by at most 0.03."], "outcome": "The top is a saddle that was converged on DFT's forces, with a negative curvature along its mode. DFT relaxations from its two sides gave the structures before and after it. Those could stop at 0.05 eV/Å, so either may be a shelf and no true minimum.", "top_above_the_reactants_eV": {"rev-vdW-DF2": 0.16, "r²SCAN+rVV10": 0.16, "optB88-vdW": 0.14, "RPBE": 0.07, "range": "0.09 eV, 68% of their mean size (0.02 eV without RPBE)"}, "reaction_energy_eV": {"rev-vdW-DF2": -0.03, "r²SCAN+rVV10": -0.09, "optB88-vdW": 0.01, "RPBE": -0.23, "range": "0.24 eV, of values near zero (0.10 eV without RPBE)", "signs": "too near zero to tell"}, "rates": {"about": "By transition-state theory, at kT/h over the highest in free energy of the top and the two sides, with no tunnelling, diffusion or count of equivalent paths. Where two fragments meet, a constant is per site, and is to be multiplied by both coverages. The adsorbate's atoms vibrate harmonically on a rigid slab, with imaginary modes and those under 50 cm⁻¹ raised to that, which understates the entropy of what is loosely bound.", "°C": [200, 300, 400], "forward": {"rev-vdW-DF2_zero_point_change_to_the_top_eV": 0.0, "rev-vdW-DF2_prefactor_over_the_top_at_300_°C_per_s": "6.3e+12", "log10_rate_constant_per_s": {"rev-vdW-DF2": [11.1, 11.4, 11.7], "r²SCAN+rVV10": [11.1, 11.4, 11.6], "optB88-vdW": [11.3, 11.6, 11.8], "RPBE": [12.1, 12.2, 12.3], "range": [1.0, 0.8, 0.7], "range_without_RPBE": [0.2, 0.2, 0.2]}}, "backward": {"rev-vdW-DF2_zero_point_change_to_the_top_eV": -0.02, "rev-vdW-DF2_prefactor_over_the_top_at_300_°C_per_s": "3.7e+12", "log10_rate_constant_per_s": {"rev-vdW-DF2": [10.8, 11.1, 11.4], "r²SCAN+rVV10": [10.1, 10.6, 10.9], "optB88-vdW": [11.3, 11.5, 11.7], "RPBE": [9.6, 10.1, 10.5], "range": [1.7, 1.4, 1.2], "range_without_RPBE": [1.2, 0.9, 0.8]}}}, "in_rev-vdW-DF2": {"apart": {"AlCpCl*": "Al to 4 Al and 1 Zr; Cl to 1 Al", "Al(Cp)*": "Al to 4 Al and 1 Zr", "Cl*": "Cl to 2 Al"}, "along_the_path": {"before": {"eV_against_the_top_on_the_structures_mesh": -0.15, "parting_Al1–Cl12_Å": 2.38, "bonded": "Al to 4 Al and 1 Zr; Cl to 1 Al"}, "top": {"eV_against_the_top_on_the_structures_mesh": 0.0, "parting_Al1–Cl12_Å": 3.18, "bonded": "Al to 4 Al and 1 Zr; Cl to 1 Al"}, "after": {"eV_against_the_top_on_the_structures_mesh": -0.22, "parting_Al1–Cl12_Å": 3.92, "bonded": "Al to 4 Al and 1 Zr; Cl to 2 Al"}}, "at_the_top": {"bonds_to_the_slab_Å": {"Al1–Zr(s)": [2.68], "Al1–Al(s)": [2.91, 2.97, 3.0, 3.04], "Cl12–Al(s)": [2.25]}, "own_bonds_Å": {"Al1–C2": 2.11, "Al1–C4": 2.25, "C2–C4": 1.45, "C4–C6": 1.41, "C6–C8": 1.42, "Al1–C10": 2.48, "C2–C10": 1.43, "C8–C10": 1.42}, "bader_charge_e": -0.83, "bader_charges_e": {"Al1": 0.71, "C2": -0.38, "C4": -0.27, "C6": -0.1, "C8": -0.13, "C10": -0.14, "Cl12": -0.84}, "work_function_eV": {"clean": 4.21, "with_it": 4.1}, "d_band_centre_of_the_bonded_atoms_when_clean_eV": 1.24, "largest_move_of_a_slab_atom_Å": 0.16, "wavenumbers_cm-1": "47i 33 46 63 79 102 123 144 174 177 257 444 588 602 760 768 801 825 830 860 883 984 999 1047 1050 1106 1238 1325 1343 1413 1421 3113 3121 3129 3135 3148", "structure_Å": "Al1 0.00 0.00 1.22; C2 0.37 0.40 3.26; H3 1.14 -0.27 3.64; C4 -1.05 0.10 3.21; H5 -1.50 -0.84 3.48; C6 -1.72 1.29 2.82; H7 -2.79 1.39 2.68; C8 -0.75 2.30 2.62; H9 -0.97 3.33 2.33; C10 0.53 1.77 2.88; H11 1.48 2.29 2.80; Cl12 0.26 -2.98 2.30; Zr(s) 0.15 -0.21 -1.45; Al(s) 2.71 -0.68 0.02; Al(s) 0.73 -2.69 0.12; Al(s) -2.51 0.31 -0.34; Al(s) -0.43 2.43 -0.32"}}, "run_times": ["a search for a fragment's poses with the learned potential PET-MAD (96 atoms): 623 s on 16 vCPUs (Intel Xeon).", "a search for a step's saddles with the learned potential PET-MAD (96 atoms): 1,130 s on 16 vCPUs (Intel Xeon).", "rev-vdW-DF2 search for a saddle and its ends in our DFT code, with the learned potential PET-MAD choosing the steps, 2 runs (96 atoms): 361 to 774 s each on 16 vCPUs (AMD EPYC, Intel Xeon).", "rev-vdW-DF2 relaxation of a slab in our DFT code (84 atoms): 34 s on 16 vCPUs (Intel Xeon).", "rev-vdW-DF2 single point on a slab in our DFT code, with a search for lower electronic states, 3 runs (84 to 96 atoms): 63 to 394 s each on 16 vCPUs (AMD EPYC, Intel Xeon).", "r²SCAN+rVV10 single point on a slab in our DFT code, with a search for lower electronic states, 2 runs (84 to 96 atoms): 99 to 461 s each on 16 vCPUs (AMD EPYC, Intel Xeon).", "optB88-vdW single point on a slab in our DFT code, with a search for lower electronic states, 2 runs (84 to 96 atoms): 56 to 67 s each on 16 vCPUs (AMD EPYC, Intel Xeon).", "RPBE single point on a slab in our DFT code, with a search for lower electronic states, 2 runs (84 to 96 atoms): 31 to 99 s each on 16 vCPUs (AMD EPYC, Intel Xeon).", "searches for saddles and their ends with a learned potential, and not DFT (96 atoms): 26 s on one shared H100.", "rev-vdW-DF2 force constants of an adsorbate by finite differences in our DFT code, 2 runs (96 atoms): 687 to 1,356 s each on 16 vCPUs (AMD EPYC, Intel Xeon)."]}